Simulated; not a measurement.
{"formula": "FeCoAlGe", "space_group": "F-43m", "property": "orbital make-up of the electronic states", "method": {"name": "r²SCAN, with Löwdin's projections of the states", "program": "our DFT code", "known_error": "In our tests on 61 crystals, our DFT code and VASP agreed within 0.05 eV on a centre and 1 point on a share nine times in ten, but another choice of orbitals often changes a share by 10 to 60% of itself, and typically moves a centre by 0.1 eV, or by 0.3 for an early metal's d and 0.7 for a metal's p."}, "notes": ["Our DFT code projects the states on free atoms' orbitals, made orthogonal by Löwdin's method, and our own script averages over energy, so counts and shares are approximate.", "A shell's centre is the mean energy of the middle 80% of its filled states, over all its element's atoms, and its marks are the means around their 10% and 90% points. Its count includes its share of the bonds, so a formally empty shell has one too.", "Energies are from the Fermi level, and states are counted down to −12 eV, or −17 for Al 3p, Ge 4s and Ge 4p. A shell may have gaps between its marks, so its centre is a mean and needn't be a level. Weight in a distant band can pull a mark far out, and the centre too.", "Densities of states are of both spins, and are converged to about 5%, except beside narrow peaks and in dips. Those at the Fermi level are averaged over about 0.1 eV, so beside a steep edge they take in its tail.", "The rest of the states lies in shells that aren't named, such as most elements' outer s, or in no orbital, as between the atoms. Most metals' empty p shells aren't projected on, so their neighbours' counts and shares take in part of that weight.", "The remaining notes are on the crystal's structure and ground state.", "r²SCAN puts the magnetic metals Cr, Fe and Co too low in energy beside many of their compounds, so one that has been made can seem unstable, most of all where that element is among its competing phases.", "r²SCAN can give a metal moments that are too large, or that the real one lacks, and can choose the wrong order."], "caution": "The crystal's structure or ground state is in some doubt; see the notes after the results.", "values": {"filled_shells": {"Fe 3d": {"electrons_per_atom": 7.2, "centre_eV": -1.88, "lower_mark_eV": -4.5, "upper_mark_eV": -0.7}, "Co 3d": {"electrons_per_atom": 8.1, "centre_eV": -2.07, "lower_mark_eV": -4.3, "upper_mark_eV": -0.8}, "Al 3p": {"electrons_per_atom": 2.2, "centre_eV": -5.1, "lower_mark_eV": -11.2, "upper_mark_eV": -1.4}, "Ge 4s": {"electrons_per_atom": 1.2, "centre_eV": -10.43, "lower_mark_eV": -12.3, "upper_mark_eV": -6.4}, "Ge 4p": {"electrons_per_atom": 2.9, "centre_eV": -5.23, "lower_mark_eV": -8.0, "upper_mark_eV": -2.3}}, "states_at_the_fermi_level_per_eV_per_atom": 0.19, "mean_states_per_eV_per_atom_in_ranges_from_the_fermi_level": {"−1.5 to 0 eV": 1.07, "−0.3 to 0 eV": 0.24, "0 to 0.3 eV": 0.24, "0 to 1.5 eV": 0.49}, "shares_at_the_fermi_level_percent": {"Fe 3d": 43, "Co 3d": 30, "Ge 4p": 10, "Al 3p": 8, "Ge 4s": 1, "the rest": 10}, "states_at_the_fermi_level_per_eV_per_atom_of_its_element": {"Fe 3d": 0.33, "Co 3d": 0.23, "Al 3p": 0.058, "Ge 4s": 0.004, "Ge 4p": 0.077}}, "structure": {"cell": {"a": 5.692}, "sites": [["Fe", "4a", 0, 0, 0], ["Co", "4b", 0.5, 0.5, 0.5], ["Al", "4c", 0.25, 0.25, 0.25], ["Ge", "4d", 0.75, 0.75, 0.75]], "relaxed_in": "r²SCAN", "starting_structure": "a calculated one from the Alexandria database"}, "ground_state": {"method": "r²SCAN", "program": "our DFT code", "energy_above_hull_meV_per_atom": 160, "magnetic_order": "antiferromagnetic"}, "notes_on_the_results": {"notes": ["Within 1.5 eV of the Fermi level the density of states, per eV and atom and averaged over about 0.1 eV, is highest (2.07) at −1.45 eV. It stays above half of that from −2.28 to −0.58 eV, which reaches beyond those 1.5 eV. Within 1.5 eV of the Fermi level it is lowest (0.19) at the Fermi level.", "The remaining notes are on the crystal's structure and ground state.", "In its magnetic order, a distortion strains the crystal by up to 1.8%, which is averaged out in the structure that is given."]}, "run_times": {"this_property": ["Our DFT code, r²SCAN single point with density of states (8 atoms, 486 k-points, 3,468-point k-mesh for the density of states, spin-polarised): 50 s on 16 vCPUs (AMD EPYC)."]}}